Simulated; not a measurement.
{"formula": "HfNiIrAl", "space_group": "F-43m", "property": "orbital make-up of the electronic states", "method": {"name": "r²SCAN, with Löwdin's projections of the states", "program": "our DFT code", "known_error": "In our tests on 61 crystals, our DFT code and VASP agreed within 0.05 eV on a centre and 1 point on a share nine times in ten, but another choice of orbitals often changes a share by 10 to 60% of itself, and typically moves a centre by 0.1 eV, or by 0.3 for an early metal's d and 0.7 for a metal's p."}, "notes": ["Our DFT code projects the states on free atoms' orbitals, made orthogonal by Löwdin's method, and our own script averages over energy, so counts and shares are approximate.", "A shell's centre is the mean energy of the middle 80% of its filled states, over all its element's atoms, and its marks are the means around their 10% and 90% points. Its count includes its share of the bonds, so a formally empty shell has one too.", "Energies are from the Fermi level, and states are counted down to −12 eV, or −17 for Hf 5d and Al 3p. A shell may have gaps between its marks, so its centre is a mean and needn't be a level. Weight in a distant band can pull a mark far out, and the centre too.", "Densities of states are of both spins, and are converged to about 5%, except beside narrow peaks and in dips. Those at the Fermi level are averaged over about 0.1 eV, so beside a steep edge they take in its tail.", "The rest of the states lies in shells that aren't named, such as most elements' outer s, or in no orbital, as between the atoms. Most metals' empty p shells aren't projected on, so their neighbours' counts and shares take in part of that weight.", "These states are calculated without spin–orbit coupling, which would split Hf 5d and Ir 5d.", "The remaining notes are on the crystal's structure and ground state.", "r²SCAN can give a metal moments that are too large, or that the real one lacks, and can choose the wrong order."], "values": {"filled_shells": {"Hf 5d": {"electrons_per_atom": 3.1, "centre_eV": -3.5, "lower_mark_eV": -6.3, "upper_mark_eV": -0.9}, "Ni 3d": {"electrons_per_atom": 8.8, "centre_eV": -2.57, "lower_mark_eV": -4.1, "upper_mark_eV": -1.3}, "Ir 5d": {"electrons_per_atom": 8.0, "centre_eV": -3.62, "lower_mark_eV": -5.4, "upper_mark_eV": -1.8}, "Al 3p": {"electrons_per_atom": 2.4, "centre_eV": -3.99, "lower_mark_eV": -6.7, "upper_mark_eV": -1.0}}, "states_at_the_fermi_level_per_eV_per_atom": 0.045, "mean_states_per_eV_per_atom_in_ranges_from_the_fermi_level": {"−1.5 to 0 eV": 0.41, "−0.3 to 0 eV": 0.13, "0 to 0.3 eV": 0.38, "0 to 1.5 eV": 0.41}, "shares_at_the_fermi_level_percent": {"Ni 3d": 38, "Hf 5d": 27, "Ir 5d": 16, "Al 3p": 9, "the rest": 9}, "states_at_the_fermi_level_per_eV_per_atom_of_its_element": {"Hf 5d": 0.05, "Ni 3d": 0.069, "Ir 5d": 0.03, "Al 3p": 0.016}}, "structure": {"cell": {"a": 6.195}, "sites": [["Hf", "4a", 0, 0, 0], ["Ni", "4c", 0.25, 0.25, 0.25], ["Ir", "4d", 0.75, 0.75, 0.75], ["Al", "4b", 0.5, 0.5, 0.5]], "relaxed_in": "r²SCAN", "starting_structure": "a calculated one from the Alexandria database"}, "ground_state": {"method": "r²SCAN", "program": "our DFT code", "energy_above_hull_meV_per_atom": 9, "magnetic_order": "antiferromagnetic"}, "notes_on_the_results": {"notes": ["Within 1.5 eV of the Fermi level the density of states, per eV and atom and averaged over about 0.1 eV, is highest (0.97) at −0.75 eV. It stays above half of that from −0.93 to −0.33 eV. Within 1.5 eV of the Fermi level it is lowest (0.039) at −0.05 eV.", "The remaining notes are on the crystal's structure and ground state.", "Spin–orbit coupling takes the ground state's density of states at the Fermi level from 0.05 to 0.10 per eV per atom."]}, "run_times": {"this_property": ["Our DFT code, r²SCAN single point with density of states (8 atoms, 10×10×10 k-mesh, 18×18×18 k-mesh for the density of states, spin-polarised): 60 s on 16 vCPUs (AMD EPYC)."]}}